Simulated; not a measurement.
{"formula": "InAs", "crystal": "InAs", "space_group": "F-43m", "property": "how much a point defect lowers the lattice thermal conductivity", "of": {"defect": "Hf on In's site", "site": "4a (0, 0, 0)", "charge": 1, "unpaired_electrons": 0, "guest's_distance_from_that_site_in_r²SCAN_Å": 0.01, "masses_amu": {"Hf": 178.5, "In": 114.8}, "1e20_per_cm3_as_percent_of_the_atoms": 0.29}, "series": ["Defects on In's site in InAs, at a charge of +1, as scatterers of heat", "Hf on In's site in InAs, at each charge, as a scatterer of heat", "Hf on In's site in different crystals, at a charge of +1, as a scatterer of heat"], "method": {"programs": "VASP 6.6.1 for the forces, phono3py 4.13 for three-phonon scattering and the Boltzmann equation, FourPhonon 1.3 for four-phonon scattering, and our own scripts for the sum over the three lowest branches, isotope scattering (by Tamura's formula), relaxations, force constants and T-matrix", "steps": ["The defect's spin and starting structure were taken from a separate search of ours in VASP, among several structures. By that search's energies in r²SCAN+rVV10, set against HSE06's band edges, this is its stable charge for Fermi levels from 0 to 0.42 eV above the valence-band top, in a gap of 0.43 eV.", "It was relaxed in r²SCAN in supercells of 64 and 216 sites, and from r²SCAN's structure in HSE06 and in PBEsol in 64, each at that method's own lattice constants, in a uniform background charge. Since one k-point can distort a defect in the small supercell, r²SCAN relaxed it there with 4 symmetric ones, and the force that one alone then leaves was taken out of the other two methods' relaxations. Its distances and stretching constants are given for the large supercell in r²SCAN, and for the small one in the other two.", "In each of those, force constants were calculated for the guest and its first neighbours, and for any far-moved or spin-bearing atoms and their neighbours, by moves of ±0.02 Å, with symmetry used for equivalent atoms. In r²SCAN's small supercell that was done for the nearest 17 atoms, out to about the second neighbours, and every method takes the outer ones' part from there. HSE06 and PBEsol take the change from the small supercell to the large one from r²SCAN. Further out, to about 12 Å, the change in the force constants comes from the defect's strain and the pure crystal's third-order constants.", "Each phonon's rate of scattering is the T-matrix's, which holds to all orders for one defect in an endless crystal (after Mingo and others, 2010). It's averaged over the defect's orientations, multiplied by the concentration, and added to the phonon's other rates. A rate that is given for a frequency is a weighted mean over the phonons within about 12% of it, each scaled to it as the fourth power (or within about 20% and as the square, for the pure crystal's). So near a sharp resonance it can be far from the rate at that very frequency. Mass and bonds interfere, so their separate parts don't add up to the whole. A resonance here is a frequency at which one scattering channel's phase shift rises through an odd multiple of π/2, where that channel scatters as strongly as it can. It may be sharp or very broad, and is counted only if the shift goes on by at least 0.1π before it falls back. The shifts are found with the crystal's spectrum smoothed over about 0.2% of its highest frequency, so a resonance that needs a sharper feature of that spectrum, such as a flat band's edge, isn't counted. In 200 tests on coarser grids of frequencies and wavevectors, 96% gave the same result within 3%. In the others the lowest resonance moved by up to 60%, or was found on only one grid.", "The pure crystal was relaxed in each method, at 0 K and with no thermal expansion. HSE06's was relaxed in r²SCAN with the hybrid's change in the forces and stress added, as found in a supercell of 64 atoms.", "Its harmonic force constants come from moving each atom by ±0.02 Å, in r²SCAN in a supercell of 216 atoms. HSE06's and PBEsol's are those, plus the method's own difference from r²SCAN in 64 atoms. Each supercell has one k-point, away from Γ, and a cutoff of 420 eV. The host's In has its d shell in the PAW core. The dipoles' long-range part has VASP's Born charges in PBEsol, and the electronic permittivity in HSE06 from our DFT code. It's multiplied by 1.01 in HSE06 and 0.86 in PBEsol, as fitted to their distant force constants.", "Its third- and fourth-order constants were fitted to the forces in small, randomly shaken supercells, in r²SCAN and in PBEsol. HSE06 has no fit of its own. It takes r²SCAN's, with the third order multiplied by 1.03, the ratio of the two methods' cubic forces in one shaken supercell.", "The conductivity is the lattice's alone, with three-phonon, four-phonon and natural isotope scattering, and is a mean over directions unless one is named. Relaxation times were summed over a mesh of 29,791 wavevectors, except in the three lowest branches, which our own script summed over 6,000 distinct ones that crowd towards Γ. There the three- and four-phonon rates are interpolated, with the three-phonon ones near Γ calculated on meshes two and four times as fine. For longer waves than were calculated, both are taken to fall as the square of the frequency. What the full solution of the Boltzmann equation adds to the relaxation times' result was taken from a mesh of 9,261 wavevectors, and the tunnelling between branches was added."], "known_error": "This method missed our pass mark against measurements at 300 K. For 11 impurities that give few free carriers, r²SCAN's added thermal resistivity is typically off by a factor of 1.6, either way, where the mark was 1.5. The worst three are off by 2.5 to 3, and the conductivity itself typically by 22%. Of 21 pairs of their samples that differ clearly, 15 are in the right order. A twelfth impurity gave no result. It's much worse for dopants that give free carriers. For five in Si, 3C-SiC and GaN, the measured added resistivity is typically four times r²SCAN's, and can be far more, probably because the carriers' own scattering is left out. So these values aren't those of a crystal with that many free carriers. The change in the force constants is cut off beyond the nearest atoms, in every method alike. Against r²SCAN's own forces for a frozen sound wave, on ten dopants, that put the bonds' part of the scattering off by about 10% in the middle of the acoustic band, and by a typical factor of 1.5 (2.7 at worst) at the lowest frequencies tested, either way. Against published calculations of 12 defects, r²SCAN's added resistivity is within 40% for nine. For three shallow dopants it's about two to four times smaller than theirs, which we haven't explained."}, "results": {"r²SCAN": {"mean_conductivity_at_300_K_without_free_carriers_W_per_m_K": {"pure": 25.3, "1e17 per cm³": 25.3, "1e18 per cm³": 25.1, "1e19 per cm³": 23.8, "1e20 per cm³": 17.3, "1e21 per cm³": 8.44}, "defects_per_cm3_that_lower_it_by": {"a tenth": 1.9e+19, "half": 3e+20}, "with_1e20_defects_per_cm3": {"fall_at_300_K_percent": 32, "added_thermal_resistivity_at_300_K_m_K_per_kW": 18, "conductivity_at_300_K_with_part_of_the_scattering_W_per_m_K": {"the change of mass alone": 20.5, "the change of the bonds alone": 18.0}, "other_conductivities_W_per_m_K": {"at 200 K": {"pure": 42.9, "with_defects": 24.8}, "at 400 K": {"pure": 17.5, "with_defects": 13.2}, "at 600 K": {"pure": 10.3, "with_defects": 8.67}, "with boundaries that limit free paths to 20 nm, at 300 K": {"pure": 3.37, "with_defects": 2.89}, "with boundaries that limit free paths to 100 nm, at 300 K": {"pure": 7.73, "with_defects": 5.9}, "with boundaries that limit free paths to 1000 nm, at 300 K": {"pure": 16.4, "with_defects": 11.0}}, "below_which_half_of_the_heat_is_carried_by_relaxation_times_at_300_K": {"frequency_THz": {"pure": 1.1}, "free_path_nm": {"pure": 420}}, "mean_scattering_rates_of_phonons_at_300_K_per_ns": {"0.5 THz": {"by_the_defects": 0.11, "by_their_mass_alone": 0.022, "by_their_bonds_alone": 0.091, "in_the_pure_crystal": 2.8}, "1 THz": {"by_the_defects": 3.8, "by_their_mass_alone": 0.93, "by_their_bonds_alone": 3.2, "in_the_pure_crystal": 5.0}, "1.5 THz": {"by_the_defects": 25, "by_their_mass_alone": 16, "by_their_bonds_alone": 27, "in_the_pure_crystal": 29}, "2 THz": {"by_the_defects": 22, "by_their_mass_alone": 7.0, "by_their_bonds_alone": 43, "in_the_pure_crystal": 100}}}, "lowest_resonance": "none up to 2.8 THz, below which over 90% of the pure crystal's heat is carried", "the_guest's_neighbours": [{"to": "4 As", "distance_Å": 2.59, "stretching_constant_eV_per_Å2": 7.4}], "In's_neighbours_in_the_pure_crystal": [{"to": "4 As", "distance_Å": 2.65, "stretching_constant_eV_per_Å2": 5.2}], "principal_stiffnesses_against_moving_that_atom_alone_eV_per_Å2": {"Hf": [12.8, 12.8, 12.8], "In in the pure crystal": [8.2, 8.2, 8.2]}}, "HSE06": {"mean_conductivity_at_300_K_without_free_carriers_W_per_m_K": {"pure": 28.4, "1e17 per cm³": 28.4, "1e18 per cm³": 28.2, "1e19 per cm³": 26.5, "1e20 per cm³": 18.6, "1e21 per cm³": 8.89}, "defects_per_cm3_that_lower_it_by": {"a tenth": 1.6e+19, "half": 2.5e+20}, "with_1e20_defects_per_cm3": {"fall_at_300_K_percent": 34, "added_thermal_resistivity_at_300_K_m_K_per_kW": 18, "conductivity_at_300_K_with_part_of_the_scattering_W_per_m_K": {"the change of mass alone": 22.8, "the change of the bonds alone": 19.6}, "other_conductivities_W_per_m_K": {"at 200 K": {"pure": 47.7, "with_defects": 26.5}, "at 400 K": {"pure": 19.9, "with_defects": 14.4}, "at 600 K": {"pure": 11.9, "with_defects": 9.61}, "with boundaries that limit free paths to 20 nm, at 300 K": {"pure": 3.5, "with_defects": 2.97}, "with boundaries that limit free paths to 100 nm, at 300 K": {"pure": 8.21, "with_defects": 6.13}, "with boundaries that limit free paths to 1000 nm, at 300 K": {"pure": 18.0, "with_defects": 11.6}}, "below_which_half_of_the_heat_is_carried_by_relaxation_times_at_300_K": {"frequency_THz": {"pure": 1.1}, "free_path_nm": {"pure": 470}}, "mean_scattering_rates_of_phonons_at_300_K_per_ns": {"0.5 THz": {"by_the_defects": 0.11, "by_their_mass_alone": 0.019, "by_their_bonds_alone": 0.09, "in_the_pure_crystal": 2.5}, "1 THz": {"by_the_defects": 3.3, "by_their_mass_alone": 0.69, "by_their_bonds_alone": 2.8, "in_the_pure_crystal": 4.1}, "1.5 THz": {"by_the_defects": 29, "by_their_mass_alone": 16, "by_their_bonds_alone": 27, "in_the_pure_crystal": 23}, "2 THz": {"by_the_defects": 25, "by_their_mass_alone": 7.8, "by_their_bonds_alone": 42, "in_the_pure_crystal": 88}}}, "lowest_resonance": "none up to 2.9 THz, below which over 90% of the pure crystal's heat is carried", "the_guest's_neighbours": [{"to": "4 As", "distance_Å": 2.6, "stretching_constant_eV_per_Å2": 7.3}], "In's_neighbours_in_the_pure_crystal": [{"to": "4 As", "distance_Å": 2.65, "stretching_constant_eV_per_Å2": 5.3}], "principal_stiffnesses_against_moving_that_atom_alone_eV_per_Å2": {"Hf": [12.7, 12.7, 12.7], "In in the pure crystal": [8.4, 8.4, 8.4]}}, "PBEsol": {"mean_conductivity_at_300_K_without_free_carriers_W_per_m_K": {"pure": 21.6, "1e17 per cm³": 21.5, "1e18 per cm³": 21.4, "1e19 per cm³": 19.8, "1e20 per cm³": 13.5, "1e21 per cm³": 6.56}, "defects_per_cm3_that_lower_it_by": {"a tenth": 1.3e+19, "half": 2.2e+20}, "with_1e20_defects_per_cm3": {"fall_at_300_K_percent": 38, "added_thermal_resistivity_at_300_K_m_K_per_kW": 28, "conductivity_at_300_K_with_part_of_the_scattering_W_per_m_K": {"the change of mass alone": 17.8, "the change of the bonds alone": 14.0}, "other_conductivities_W_per_m_K": {"at 200 K": {"pure": 37.1, "with_defects": 19.2}, "at 400 K": {"pure": 14.6, "with_defects": 10.2}, "at 600 K": {"pure": 8.51, "with_defects": 6.8}, "with boundaries that limit free paths to 20 nm, at 300 K": {"pure": 3.21, "with_defects": 2.58}, "with boundaries that limit free paths to 100 nm, at 300 K": {"pure": 7.06, "with_defects": 4.86}, "with boundaries that limit free paths to 1000 nm, at 300 K": {"pure": 14.2, "with_defects": 8.49}}, "below_which_half_of_the_heat_is_carried_by_relaxation_times_at_300_K": {"frequency_THz": {"pure": 1.0}, "free_path_nm": {"pure": 360}}, "mean_scattering_rates_of_phonons_at_300_K_per_ns": {"0.5 THz": {"by_the_defects": 0.23, "by_their_mass_alone": 0.027, "by_their_bonds_alone": 0.21, "in_the_pure_crystal": 3.2}, "1 THz": {"by_the_defects": 11, "by_their_mass_alone": 1.5, "by_their_bonds_alone": 9.9, "in_the_pure_crystal": 7.5}, "1.5 THz": {"by_the_defects": 45, "by_their_mass_alone": 12, "by_their_bonds_alone": 49, "in_the_pure_crystal": 40}, "2 THz": {"by_the_defects": 21, "by_their_mass_alone": 7.2, "by_their_bonds_alone": 35, "in_the_pure_crystal": 110}}}, "lowest_resonance": "none up to 2.6 THz, below which over 90% of the pure crystal's heat is carried", "the_guest's_neighbours": [{"to": "4 As", "distance_Å": 2.59, "stretching_constant_eV_per_Å2": 7.3}], "In's_neighbours_in_the_pure_crystal": [{"to": "4 As", "distance_Å": 2.65, "stretching_constant_eV_per_Å2": 5.2}], "principal_stiffnesses_against_moving_that_atom_alone_eV_per_Å2": {"Hf": [12.4, 12.4, 12.4], "In in the pure crystal": [7.9, 7.9, 7.9]}}}, "agreement": "At 300 K, 1e20 of these defects per cm³ lower the mean conductivity by 32% in r²SCAN, 34% in HSE06 and 38% in PBEsol. So the methods roughly agree on the added resistivity, whose largest value is 1.53 times the smallest. Beside that of the In that it replaces, the guest's mean stiffness is 56% higher in r²SCAN, 52% higher in HSE06 and 57% higher in PBEsol. In every method the change of the bonds alone scatters more than that of mass. None of them has a resonance in the range that was searched.", "structure": {"host": {"cell_in_Å": {"r²SCAN": {"a": 6.131}, "HSE06": {"a": 6.109}, "PBEsol": {"a": 6.123}}, "sites_in_r²SCAN": [["In", "4a", 0.0, 0.0, 0.0], ["As", "4c", 0.25, 0.25, 0.25]], "starting_structure": "a measured one from the Crystallography Open Database"}, "the_guest's_place_in_r²SCAN_as_fractions_of_the_cell": [0.001, 0.001, 0.999], "nearby_atoms_in_r²SCAN_in_Å_from_the_guest_with_x_along_a_and_y_in_the_plane_of_a_and_b": [["Hf", 0.0, 0.0, 0.0], ["As", 1.49, 1.49, 1.51], ["As", -1.5, -1.5, 1.5], ["As", -1.51, 1.49, -1.49], ["As", 1.49, -1.51, -1.49], ["In", 3.07, 3.07, -0.01], ["In", 0.01, 3.07, -3.07], ["In", 3.07, 0.01, -3.07], ["In", -3.08, -3.08, -0.01], ["In", -3.08, -0.03, -3.07], ["In", 3.07, -0.03, 3.08], ["In", 3.07, -3.08, 0.03], ["In", -0.03, -3.08, -3.07], ["In", -3.08, 3.07, 0.03], ["In", -3.08, 0.01, 3.08], ["In", -0.03, 3.07, 3.08], ["In", 0.01, -3.08, 3.08]]}, "notes": {"on all the methods": ["These values are for this defect alone, spread at random, with no clusters or precipitates. The higher concentrations may be far more than the crystal can dissolve.", "A charged defect comes with free carriers or with other defects that balance its charge, and their own scattering is left out, as is any heat that carriers conduct. For a shallow dopant, the free carriers can scatter more than the dopant does.", "The charge's pull on the ions is included only within the supercell. In 16 tests in r²SCAN, carrying it on to 11 Å by Coulomb's law typically raised the added resistivity by about 10% (from −4 to +21%), so it's probably a little low here, unless other charges screen that pull. The rates at the lowest frequencies typically rose by half, and at most nearly threefold, while some others fell. In 56 more tests it moved the lowest resonance by over 10% in about a tenth, and at most by a factor of two.", "Spin–orbit coupling is left out.", "In r²SCAN, the added resistivity at 1e20 per cm³ changes by 1.7% without the finest mesh of wavevectors, by relaxation times, and by 10% if the second neighbours' own force constants come from the strain alone.", "The pure crystal's band gap closes, or nearly so, at Γ in r²SCAN and PBEsol. The supercells' k-points avoid Γ, and have a gap.", "The pure crystal's own force constants and scattering rates were calculated once beforehand, in 125 core-hours, which the runs below leave out.", "VASP prints its BRMIX warning once in a charged cell's first, rough run, since that starts from neutral atoms' density. That one is harmless."]}, "run_times": ["r²SCAN relaxation in VASP, 7 runs (64 to 216 atoms): 361 to 1,730 s each on 32 vCPUs (AMD EPYC, Intel Xeon).", "r²SCAN relaxation in VASP (64 atoms): 108 s on 16 vCPUs (AMD EPYC).", "r²SCAN force constants in VASP (64 atoms): 720 s on 16 vCPUs (AMD EPYC).", "the change in the force constants, and the supercell's stability, 4 runs: 1 to 2 s each on 4 vCPUs (AMD EPYC, Intel Xeon).", "r²SCAN force constants in VASP, 2 runs (216 atoms): 1,318 to 2,961 s each on 32 vCPUs (AMD EPYC).", "the T-matrix, and the Boltzmann equation in phono3py, 3 runs: 354 to 504 s each on 16 vCPUs (AMD EPYC).", "the scattering's phase shifts, for any resonances, 3 runs: 90 to 96 s each on 16 vCPUs (AMD EPYC).", "HSE06 relaxation in VASP (64 atoms): 517 s on 16 vCPUs (AMD EPYC).", "HSE06 force constants in VASP (64 atoms): 1,709 s on 16 vCPUs (Intel Xeon).", "PBEsol relaxation in VASP, 2 runs (64 atoms): 341 to 569 s each on 16 vCPUs (AMD EPYC, Intel Xeon).", "PBEsol force constants in VASP (64 atoms): 284 s on 16 vCPUs (AMD EPYC)."]}